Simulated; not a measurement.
{"formula": "SrCaCuSi3", "space_group": "Fmmm", "property": "surface energy and work function", "of": {"face": "(0 1 0)", "termination": "half a plane of SrCa, with CuSi3 at 2.24 Å beneath it as cut"}, "method": {"name": "r²SCAN on a slab", "program": "dft", "known_error": "In our r²SCAN tests, work functions were 0.2 eV too low on average and up to 0.7 (37 faces of 16 crystals), and five elements' mean surface energies within 21% of measurement; compounds' are untested."}, "notes": ["The surface stress is rough: in our test on one face of a metal, it went from 0.8 to 1.9 N/m with the mesh and the thickness.", "The cut leaves half of one plane on each side, and a face that ends in a whole plane can have very different values.", "The cut breaks 14.1 Ca–Si (3.23 to 3.24 Å), 14.1 Sr–Si (3.27 Å), 7.0 Ca–Cu (3.25 Å) and 7.0 Sr–Cu (3.27 Å) bonds per nm², for the two new faces together.", "The slab is bare and stoichiometric. A learned potential (PET-OMat) chose its cut and starting positions, from which r²SCAN relaxed it. A reconstruction may have been missed, and no other thickness was tried."], "caution": "Some of these results are doubtful; see the notes after them.", "values": {"surface_energy_J_per_m2": 1.22, "work_function_eV": 2.12, "tensile_surface_stress_averaged_over_directions_N_per_m": -0.2, "outer_atoms_move_out_from_slab_middle_A": {"Sr": -0.18, "Ca": -0.5}}, "structure": {"cell": {"a": 8.13, "b": 9.037, "c": 14.002}, "sites": [["Sr", "8h", 0, 0.2467, 0], ["Ca", "8f", 0.25, 0.25, 0.25], ["Cu", "8i", 0, 0, 0.3329], ["Si", "8i", 0, 0, 0.17], ["Si", "16n", 0.2474, 0, 0.4147]], "relaxed_in": "r²SCAN", "starting_structure": "a calculated one from the Open Quantum Materials Database", "slab": {"atoms": 36, "thickness_A": 13.6, "surface_cell": {"a": 8.1, "b": 8.1, "gamma": 119.7}}}, "ground_state": {"method": "r²SCAN", "program": "dft", "energy_above_hull_meV_per_atom": 4, "magnetic_order": "none"}, "notes_on_the_results": {"notes": ["Those differ slightly, which adds to the error of any difference between the runs, and can by itself fail a check.", "Another cut of this face gives 1.3 J/m², as the mean of its two sides."]}, "run_times": {"this_property": ["The learned potential PET-OMat, first guess at the structure, which DFT may not use (12 atoms): 8 s on 4 vCPUs (AMD EPYC).", "The learned potential PET-OMat, screening and relaxations of candidate slabs, 3 runs (at most 112 atoms): from 30 s (1 face) to 2.8 min (13 faces) on 16 vCPUs, summing to 4.3 min.", "r²SCAN relaxation in a fixed cell, 6 runs (cell with vacuum): from 29 s (24 atoms, 30 k-points, 6 steps) to 77 s (24 atoms, 30 k-points, 7 steps) on 16 vCPUs, summing to 4.4 min.", "r²SCAN single point, 9 runs: from 19 s (24 atoms, 63 k-points, cell with vacuum) to 85 s (24 atoms, 420 k-points) on 16 vCPUs, summing to 7.6 min.", "r²SCAN single point (36 atoms, 49 k-points, cell with vacuum): 2.4 min on 16 vCPUs (Intel Xeon).", "Together these used 5.0 vCPU-hours.", "These runs were for 6 cuts of its faces together."]}}